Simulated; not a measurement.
{"formula": "Ni3Bi2S2", "space_group": "R-3m", "property": "electric field gradients and quadrupole couplings", "method": {"name": "r²SCAN", "program": "our DFT code", "known_error": "In our tests on 74 crystals, 83 quadrupole couplings of various elements lay typically 10% from the measured ones, and within 25% four times in five, though small ones can be far off."}, "notes": ["The gradients are for atoms at rest. Vzz is the tensor's principal value of largest size. A coupling is the size of eQVzz/h, for the isotope's tabulated quadrupole moment Q (Stone, IAEA, INDC(NDS)-0833, 2021, and for Bi arXiv:2503.19488). A site's number counts its element's sites in the structure's order. The gradients are calculated with harder PAW data than usual, which can change the gradients at elements other than Bi by about a tenth.", "Spin–orbit coupling is left out, which can move the gradients at and beside Bi. In our tests it moved some heavy elements' by next to nothing, and Bi's in Bi₂Se₃ by over half.", "The gradient at Ni is less sure than the known error says. In our repeats of gradients over 0.3 × 10²¹ V/m² that passed our other checks, our DFT code's and VASP's sizes differed by over a quarter at 17 of 48 sites of Ni and 12 of 44 of Ir, against 4% of all others."], "caution": "Some of these results are doubtful; see the notes after them.", "structure": {"cell": {"a": 5.807, "c": 12.936}, "sites": [["Ni", "9d", 0.5, 0, 0.5], ["Bi", "3a", 0, 0, 0], ["Bi", "3b", 0, 0, 0.5], ["S", "6c", 0, 0, 0.2725]], "relaxed_in": "r²SCAN", "starting_structure": "a calculated one from the Materials Project"}, "values": {"sites": {"Ni": {"Vzz_1e21_V_per_m2": 1.1, "asymmetry": 0.03, "isotope": "61Ni", "quadrupole_coupling_size_MHz": 4.3, "highest_NQR_line_MHz": 2.15}, "Bi1": {"Vzz_1e21_V_per_m2": -36.9, "asymmetry": 0.0, "Vzz_axis": "along c", "isotope": "209Bi", "quadrupole_coupling_size_MHz": 376, "highest_NQR_line_MHz": 62.7}, "Bi2": {"Vzz_1e21_V_per_m2": 89.0, "asymmetry": 0.0, "Vzz_axis": "along c (towards a neighbouring S)", "isotope": "209Bi", "quadrupole_coupling_size_MHz": 909, "highest_NQR_line_MHz": 151}, "S": {"Vzz_1e21_V_per_m2": 0.2, "asymmetry": 0.0, "isotope": "33S", "quadrupole_coupling_size_MHz": 0.342, "highest_NQR_line_MHz": 0.171}}}, "ground_state": {"method": "r²SCAN", "program": "our DFT code", "energy_above_hull_meV_per_atom": 57, "magnetic_order": "none"}, "notes_on_the_results": {"notes": ["By Löwdin's projections, Bi1's p orbital along the axis of Vzz holds 1.19 electrons, and the two across it 1.02 each on average; Bi2's p orbital along the axis of Vzz holds 0.70 electrons, and the two across it 1.13 each on average. These counts move charge from anions to cations, so they compare only between sites with like neighbours, and to about 0.03 electron. In our tests such counts followed large changes of a gradient, but not always those of about 10%.", "At Ni and S, a coarser mesh of k-points may change the gradient by up to a quarter, or by 0.04 × 10²¹ V/m² where it is small.", "The remaining notes are on the crystal's structure and ground state.", "The crystal lies 57 meV per atom above another structure of this formula, one from the Materials Project in space group C2/m."]}, "run_times": {"this_property": ["Our DFT code, r²SCAN single point with electric field gradients (7 atoms, 15×15×15 k-mesh, 800 eV cutoff): 77 s on 16 vCPUs (Intel Xeon).", "Our DFT code, r²SCAN single point with electric field gradients (7 atoms, 12×12×12 k-mesh, 800 eV cutoff): 1.7 min on 4 vCPUs (Intel Xeon).", "Our DFT code, r²SCAN single point (7 atoms, 9×9×9 k-mesh): 25 s on 4 vCPUs (Intel Xeon).", "Together these used 29 vCPU-minutes."]}}